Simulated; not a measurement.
{"formula": "BaPd8P2", "space_group": "C2/m", "property": "optical response and colour of a metal", "method": {"name": "r²SCAN", "program": "dft", "known_error": "In our tests on 21 metals, its reflectance near 633 nm missed the measured one by 4 percentage points in the median, but by 19 to 28 in copper, TiN and AuAl₂, and in an earlier test by 38 in VN."}, "notes": ["The spectrum is that of independent particles, without local fields or spin–orbit coupling. The free electrons' damping isn't calculated, but taken as 0.1 eV. The transitions between bands are smeared by 0.1 eV, and their lifetimes, which would smooth peaks and dips, are left out.", "A reflectance is a flat surface's at normal incidence, and the colour is that of its mirror reflection in daylight. They and ε are means over polarisations. The film is free-standing and has that mean ε, and the sunlight is AM1.5G. The sphere is far smaller than the wavelength, and a value for a range is a mean over photon energy.", "The lowest plasmon is taken as the first energy at which ε₁ rises through zero with an ε₂ under 2, or under 5 if that zero is sharp."], "structure": {"cell": {"a": 11.935, "b": 4.074, "c": 9.631, "beta": 128.22}, "sites": [["Ba", "2a", 0, 0, 0], ["Pd", "4i", 0.032, 0, 0.3818], ["Pd", "4i", 0.2475, 0, 0.9022], ["Pd", "4i", 0.3243, 0, 0.6466], ["Pd", "4i", 0.3382, 0, 0.3615], ["P", "4i", 0.4284, 0, 0.2135]], "relaxed_in": "r²SCAN", "starting_structure": "a guess, made by putting other elements into another crystal's structure, and relaxing or resizing it with learned potentials"}, "values": {"unscreened_plasma_energy_of_free_electrons_eV": 3.61, "least_unscreened_plasma_energy_over_polarisations_eV": 2.58, "polarisation_of_plasmon_and_onset": "in the direction in which the crystal conducts best", "lowest_plasmon_eV": null, "interband_onset_eV": null, "reflectance_percent": {"450 nm": 51, "550 nm": 54, "633 nm": 55, "650 nm": 55}, "permittivity_at_633_nm": {"ε1": -1.1, "ε2": 20}, "interband_ε2": {"0.5 eV": 58, "0.75 eV": 41, "1 eV": 33, "1.25 eV": 27, "1.5 eV": 24, "2 eV": 19, "3 eV": 12, "5 eV": 4.5}, "plasmonic_quality_−ε1/ε2_at_633_nm": 0.06, "colour_CIELAB": {"L*": 79, "a*": 0, "b*": 3, "C*": 3}, "sunlight_absorbed_by_an_opaque_piece_percent": 42, "daylight_through_a_10_nm_film_percent": 25, "width_of_hyperbolic_range_eV": 0.0, "absorption_of_a_small_sphere_in_water_um2_per_um3": {"400 to 700 nm": 18, "700 to 1350 nm": 5.5}, "mean_interband_ε2_from_800_to_2500_nm": 34}, "ground_state": {"method": "r²SCAN", "program": "dft", "energy_above_hull_meV_per_atom": 0, "magnetic_order": "none"}, "notes_on_the_results": {"notes": ["The free electrons' plasma energy is 3.61 eV (4.3 perpendicular to the bc plane, 3.7 along b and 2.6 along c). The plasmon is given for light polarised in the direction in which the crystal conducts best. That polarisation's ε₁ first rises through zero at 5.19 eV, but with an ε₂ of 4.0 that is too damped to count as a plasmon. With such a loss a zero counts only if its width is under a fifth of its energy, and this one's width is 2.53 eV. That polarisation has no plasmon up to 24 eV.", "For light polarised in the direction in which the crystal conducts best, the ε₂ of the transitions between bands is already over 1 at 0.3 eV, the lowest energy that is looked at, so no onset is given.", "At 633 nm, by axis, ε is −2.7 + 18i along b, −2.5 + 21i at 6° from a and 1.8 + 20i nearly perpendicular to the ab plane. Depending on the polarisation, the reflectance runs from 52 to 57%, a contrast of 4 points by the unrounded values.", "Between 0.5 and 5 eV, a small sphere of it in water absorbs with its most prominent peak at 4.96 eV, where its cross-section for each volume is 85 μm² per μm³ and ε is −1.3 + 4.2i for the polarisation that absorbs most. The sphere's plasmon needs ε₁ near −3.5 and a small ε₂.", "From 0.60 eV to 2.08 eV, ε₁ is negative for one polarisation and positive for another, and that is the widest of several such stretches. But to count as hyperbolic it has to be larger in size than ε₂ in both, and no such range is 0.05 eV wide. Within that stretch it comes nearest at 0.96 eV, where ε is −15 + 33i nearly perpendicular to the bc plane and 11 + 32i at 9° from c."]}, "run_times": {"this_property": ["r²SCAN single point with independent-particle optics (11 atoms, 375 k-points, 183 bands, k·p interpolation between the k-points): 70 s on 16 vCPUs (AMD EPYC)."]}}